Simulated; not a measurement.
{"formula": "SbTe3", "space_group": "P4/mmm", "property": "electric field gradients and quadrupole couplings", "method": {"name": "r²SCAN+rVV10", "program": "dft", "known_error": "In our tests on 74 crystals, 83 quadrupole couplings of various elements lay typically 10% from the measured ones, and within 25% four times in five, though small ones can be far off."}, "notes": ["Spin–orbit coupling is left out, which can move the gradients at and beside Sb and Te. In our tests it moved some heavy elements' by next to nothing, and Bi's in Bi₂Se₃ by over half."], "caution": "Some of these results are doubtful; see the notes after them.", "values": {"sites": null}, "structure": {"cell": {"a": 4.46, "c": 6.299}, "sites": [["Sb", "1a", 0, 0, 0], ["Te", "1b", 0, 0, 0.5], ["Te", "1c", 0.5, 0.5, 0], ["Te", "1d", 0.5, 0.5, 0.5]], "relaxed_in": "r²SCAN+rVV10", "starting_structure": "a calculated one from the Alexandria database"}, "ground_state": {"method": "r²SCAN+rVV10", "program": "dft", "energy_above_hull_meV_per_atom": 124, "magnetic_order": "none"}, "notes_on_the_results": {"notes": ["The gradients are for atoms at rest. Vzz is the tensor's principal value of largest size, in 10²¹ V/m², and η its asymmetry. C_Q is the size of eQVzz/h, for ¹²¹Sb, which has spin 5/2 and Q = −543 mb (Stone, IAEA, INDC(NDS)-0833, 2021). A site's number counts its element's sites in the structure's order. None is given as a value, since a gradient at Sb didn't settle.", "The gradient at Sb didn't settle, since its Vzz of about −0.46 changes by 0.35 on a coarser mesh of k-points.", "Vzz at other sites: Te1 −7.61, Te2 +6.57, Te3 −1.31. Vzz at Te3 is unsure, since it changes much with the k-points.", "At another element's site that isn't called unsure, a coarser mesh of k-points may change the gradient by up to a quarter, or by 0.04 × 10²¹ V/m² where it is small.", "The remaining notes are on the crystal's structure and ground state.", "The crystal's relaxation began in space group Pmmm with 4 atoms in the primitive cell, and ended within 0.03 Å of the higher symmetry of space group P4/mmm."]}, "run_times": {"this_property": ["r²SCAN+rVV10 single point with electric field gradients, 2 runs (4 atoms): 16 s (3,042 k-points) and 24 s (7,776 k-points) on 16 vCPUs (AMD EPYC)."]}}